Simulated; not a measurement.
{"formula": "NaTaOCl4", "space_group": "C2", "property": "refractive index and optical absorption", "method": {"name": "r²SCAN+rVV10 by independent particles, moved to HSE06's gap, without excitons, local fields, phonons or spin–orbit coupling", "program": "dft", "known_error": "In our tests on 54 crystals with direct gaps over 1.2 eV, it missed the refractive index measured below the gap by 3% on average, while Abbe numbers were about a quarter too high, and absorption near the edge was often only half the measured."}, "notes": ["Local fields would lower the index and the absorption most for light polarised perpendicular to its layers. In our tests on four layered semiconductors, that index less the one within the layers was 0.2 to 0.6 too high, so a large birefringence may be half the real one, and a small one many times too small or of the wrong sign.", "The onsets share the error of HSE06's gap. In our tests on 35 oxides of early transition metals to which it gave over 4 eV, HSE06's gap was always wider than the measured one, mostly an edge of absorption, by 1.0 eV on average.", "Coordinates of k are in the reciprocal axes of the conventional cell.", "The remaining notes are on the crystal's structure and ground state.", "The gap of a halide in r²SCAN+rVV10 is typically 25 to 35% too narrow, by our tests."], "caution": "Some of these results are doubtful; see the notes after them.", "values": {"refractive_index_at_long_wavelengths": 1.95, "electronic_permittivity": 3.79, "refractive_index_at_589_nm": 2.02, "refractive_index_at_589_nm_by_polarisation": {"along b": 1.99, "nearly perpendicular to the bc plane": 2.0, "at 6° from c": 2.06}, "birefringence_at_long_wavelengths": 0.056, "birefringence_at_589_nm": 0.065, "abbe_number": 18, "onset_of_direct_absorption_at_1_per_μm_eV": 4.23, "onset_above_band_gap_eV": 0.19, "onset_of_direct_absorption_at_10_per_μm_eV": 4.38, "direct_absorption_at_589_nm_per_μm": 0, "efficiency_of_an_ideal_solar_cell_0.5_μm_thick_by_direct_absorption_percent": 0.0}, "structure": {"cell": {"a": 12.415, "b": 3.842, "c": 6.824, "beta": 106.88}, "sites": [["Na", "2a", 0, 0, 0], ["Ta", "2b", 0, 0.4824, 0.5], ["O", "2b", 0, 0.9986, 0.5], ["Cl", "4c", 0.136, 0.5039, 0.3144], ["Cl", "4c", 0.1427, 0.5049, 0.82]], "relaxed_in": "r²SCAN+rVV10", "starting_structure": "a calculated one, made by putting other elements into a structure from the Materials Project or the Crystallography Open Database and relaxing it with the learned potential PET-OMat"}, "ground_state": {"method": "r²SCAN+rVV10", "program": "dft", "energy_above_hull_meV_per_atom": 14, "magnetic_order": "none"}, "notes_on_the_results": {"notes": ["Every transition is moved up by 0.86 eV, which makes the least direct gap 4.10 eV, as in HSE06. The band gap in HSE06 is 4.04 eV, and without phonons nothing is absorbed between the two.", "The transition across r²SCAN+rVV10's least direct gap, at a point near k = (0.62, 0.02, 0.05), is weak: its Kane energy 2|p|²/m is 0.04 eV, as a mean over polarisations. The first transition at that point whose mean Kane energy is 1 eV or more lies 0.41 eV higher.", "Some polarisation reaches 1 per μm at 4.14 eV, and at 4.40 eV all of them do, a spread of 0.26 eV. The first polarisation lies at 10° from a and the last along b, 90° apart.", "Up to 11 eV, the mean ε₂, smoothed by 0.1 eV, has peaks of 6.6 at 4.8 eV and 3.2 at 9.4 eV.", "Spin–orbit coupling, which is left out, narrows the least direct gap by 0.07 eV, and may move the onsets by as much."]}, "run_times": {"this_property": ["HSE06 single point with band energies (7 atoms, 36 k-points, bands at 5 k-points): 15 s on 16 vCPUs (AMD EPYC).", "r²SCAN+rVV10 single point with independent-particle optics (7 atoms, 108 k-points, 63 bands, k·p interpolation between the k-points): 81 s on 4 vCPUs (Intel Xeon).", "r²SCAN+rVV10 single point with independent-particle optics (7 atoms, 108 k-points, 1 k-point for the optics, 19 empty bands): 38 s on 4 vCPUs (Intel Xeon).", "Together these used 12 vCPU-minutes."]}}